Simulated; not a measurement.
{"formula": "Ni2Sc2O7", "space_group": "Fd-3m", "property": "point defect", "of": {"defect": "Sc vacancy"}, "method": {"name": "HSE06 supercell at one k-point, with the atoms held where r²SCAN left them after a search in PBEsol, and corrected for its size", "program": "VASP 6.6.1, with our DFT code for the band gap and the permittivities, and pydefect 0.10.1 for the correction"}, "notes": ["At a charge of −1 or above, the vacancy's holes can bond the anions around it in many ways. So further starting structures brought those anions together, or moved one towards the empty site. The most promising new structures, if any, were also relaxed in r²SCAN, and count where it finds them clearly lower. A still lower one isn't ruled out."], "caution": "Some of these results are doubtful; see the notes after them.", "structure": {"origin_choice": 2, "cell": {"a": 9.449}, "sites": [["Ni", "16c", 0, 0, 0], ["Sc", "16d", 0.5, 0.5, 0.5], ["O", "8b", 0.375, 0.375, 0.375], ["O", "48f", 0.335, 0.125, 0.125]], "relaxed_in": "r²SCAN", "starting_structure": "a guess, made by putting other elements into another crystal's structure, and relaxing or resizing it with learned potentials"}, "values": {"host_band_gap_eV": 2.0, "stable_charges": [3, 2, 0, -2, -3], "further_charges_may_be_stable": true, "transition_levels": [{"charges": "+3/+2", "above_valence_band_eV": 0.47, "below_conduction_band_eV": 1.53}, {"charges": "+2/0", "above_valence_band_eV": 0.48, "below_conduction_band_eV": 1.52}, {"charges": "0/-2", "above_valence_band_eV": 0.84, "below_conduction_band_eV": 1.16}, {"charges": "-2/-3", "above_valence_band_eV": 1.18, "below_conduction_band_eV": 0.82}]}, "ground_state": {"method": "r²SCAN", "program": "our DFT code", "energy_above_hull_meV_per_atom": 0, "magnetic_order": "none"}, "notes_on_the_results": {"notes": ["Charges from +3 to −3 were calculated, in a supercell of 88 atoms whose images lie 9.4 Å apart. There, at one mean-value k-point, away from Γ, VASP relaxed 55 defect structures with PBEsol, and then, with r²SCAN, the best at each charge that the defect held. A relaxation stops, often at its first step in the second functional, once it is predicted to gain under 4 meV more in the first or 8 meV in the second, and that gain is counted. One that runs out of steps may have up to 50 meV left. The size correction (after Kumagai and Oba) uses a static permittivity of 22.", "VASP then ran HSE06 on eight of the defect's structures and on the perfect cell, with the atoms held. Those are the states that were stable in r²SCAN or might become so, and the hybrid hasn't tested any other charge. The valence-band top is the perfect cell's highest level, moved by r²SCAN's step from its k-point to the true top, and the gap of 2.0 eV is HSE06's by our DFT code.", "As the Fermi level rises through the gap, the defect's charge goes from +3 to +2, then 0, then −2, then −3. (+3/+2) lies 0.47 eV above the valence-band top and 1.53 eV below the conduction-band bottom. (+2/0) lies 0.48 eV above the valence-band top and 1.52 eV below the conduction-band bottom. It takes more than one electron at once, but there the charge +1 lies 0.07 eV higher, so near that a negative U isn't shown. (0/−2) lies 0.84 eV above the valence-band top and 1.16 eV below the conduction-band bottom. It takes more than one electron at once, but there the charge −1 lies 0.10 eV higher, so near that a negative U isn't shown. (−2/−3) lies 1.18 eV above the valence-band top and 0.82 eV below the conduction-band bottom.", "Counting from the valence-band top, the study from r²SCAN's energies, in the same gap, has (+3/+2) at 0.50 eV; (+2/+1) at 0.71 eV; (+1/0) at 0.82 eV; (0/−1) at 0.98 eV; (−1/−2) at 1.12 eV; (−2/−3) at 1.31 eV.", "At a charge of −3, its 8 nearest O (at first 2.05 to 2.29 Å away) move about 0.1 Å outwards. At a charge of −2, with one unpaired electron and 73% of the atoms' spin on one O, its 8 nearest O (at first 2.05 to 2.29 Å away) move by up to 0.2 Å outwards. At a charge of 0, with three unpaired electrons and 69% of the atoms' spin on three O, its 8 nearest O (at first 2.05 to 2.29 Å away) move by up to 0.2 Å outwards. At a charge of +2, with five unpaired electrons and 75% of the atoms' spin on five O, its 8 nearest O (at first 2.05 to 2.29 Å away) move by up to 0.2 Å outwards. At a charge of +3, with six unpaired electrons and 80% of the atoms' spin on six O, its 8 nearest O (at first 2.05 to 2.29 Å away) move by up to 0.2 Å outwards and 0.1 Å inwards.", "At a charge of +1, HSE06 leaves a force of 2.2 eV/Å, net of any in the perfect cell, on an atom of a localised state that misses being stable by 0.07 eV, so that state might gain up to some tenths of an eV by relaxing.", "Each charge's spin was chosen at a k-point that splits degenerate levels, and in PBEsol unless another came close there, so a higher one may be the true one. The host's Ni may turn high-spin beside a defect, which wasn't sought, so lower states may have been missed.", "The study in r²SCAN has these doubts, which the hybrid hasn't tested. With the Fermi level at the valence-band top, Ni on Sc's site and a distant vacancy of Ni together cost 0.7 eV less, so there this vacancy may turn into such a pair.", "The remaining notes are on the crystal's structure and ground state.", "At its size, the gap in r²SCAN is typically 20 to 40% too narrow, by our tests, and can be under half the real one."], "on_the_method": {"known_error": "This sort of defect wasn't checked systematically, but donors' levels deeper than 0.1 eV were 0.3 eV from measured ones on average, and anion vacancies' 0.5 eV."}}, "run_times": {"this_property": ["Our DFT code, r²SCAN single point (22 atoms, 4×4×4 k-mesh): 8 s on 4 vCPUs (Intel Xeon).", "Our DFT code, HSE06 single point (22 atoms, 4×4×4 k-mesh): 49 s on 16 vCPUs (Intel Xeon).", "Our DFT code, r²SCAN single point with band energies (22 atoms, 5×5×5 k-mesh, bands at 4 k-points): 10 s on 4 vCPUs (Intel Xeon).", "Our DFT code, r²SCAN DFPT Γ-point phonons, permittivity and Born charges with their ground state (22 atoms, 5×5×5 k-mesh, further k-points of its own for the field's response): 97 s on 16 vCPUs (Intel Xeon).", "pydefect, finite-size charge corrections, 79 runs: 2 to 4 s each on 4 vCPUs, summing to 3.2 min.", "Its runs, timed or not, include those on the perfect crystal, and the semilocal search for the defect's structures."]}}